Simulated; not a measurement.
{"material": "amorphous Ga₀.₇Ta₀.₃O₁.₈ on GaN", "family": "amorphous insulators on GaN and silicon carbide", "design": {"channel": "GaN", "host": "Ga", "guest": "Ta", "share": 0.3, "nitrogen": 0}, "what": "one periodic stack of amorphous Ga₀.₇Ta₀.₃O₁.₈ and GaN(0001), with two interfaces", "formula": "Ga148Ta12H18N120O81", "method": "Quenched from the melt with the learned potential PET-MAD, and partly relaxed in r²SCAN with the channel's inner planes held. The barriers use this stack's line-up, HSE06 edges for the channel, and dielectric-dependent PBE0 edges for the vibrating glass. The channel is two mirrored halves, whose backs are capped with hydrogen and face each other across a gap.", "check_against_measurements": {"summary": "Barriers for holes were compared with 18 photoemission values from three groups, mostly of simple oxides on GaN. A change of insulator within one group's values was 0.63 eV off, against 1.03 eV for predicting no change, but among the metal oxides alone it was hardly better than predicting no change. Barriers for electrons failed the same check (1.6 eV off, no better than no change), and oxynitrides, the interface's own dipole and the other properties are unchecked.", "properties": {"barrier for holes": {"bar": "missed, with an error in a change of 0.63 eV, where 0.5 was allowed and predicting no change gives 1.03", "least_change_taken_as_resolved": "0.65 eV"}}, "failed": {"barrier for electrons": "an error in a change of 1.63 eV, against a bar of 0.50 and 1.60 for predicting no change"}}, "caveats": ["The hybrid's gaps of these glasses can miss those of real films by about 2 eV either way. Silica's is 9.9 eV against a measured 8.9 (Afanas'ev and Stesmans, 2000), and MgO's barriers on GaN are 2.3 eV for holes and 0.1 for electrons, against a measured 1.2 and 2.8 (Supardan and colleagues, 2019)."], "caution": "Some of these results are doubtful; see the notes after them.", "against_photoemission": "This very pair wasn't compared. In the check's Ga₂O₃ on GaN, the insulator's conduction edge over the channel's valence edge is 0.38 eV below one group's measured value, and the barrier for holes is within 0.1 eV of one group's measured value. This design may miss by another amount.", "quench_ps": 14.1, "barriers_ev": {"electrons": 1.289, "holes": 1.207}, "r2scan_gap_at_one_k_point_ev": 1.964, "largest_force_left_ev_angstrom": 0.086, "structure_from_learned_potential": {"lattice_angstrom": [[9.567, 5.524, 0.0], [-9.567, 5.524, 0.0], [0.0, 0.0, 45.743]], "sites_fractional": [["Ga", 0.9987, 0.5031, 0.6126], ["Ga", 0.1723, 0.8361, 0.6164], ["Ga", 0.0039, 0.0075, 0.6146], ["Ga", 0.1637, 0.336, 0.6131], ["Ga", 0.3308, 0.6655, 0.6132], ["Ga", 0.3313, 0.1698, 0.6144], ["Ga", 0.5025, 0.505, 0.6132], ["Ga", 0.6706, 0.8365, 0.6123], ["Ga", 0.4979, 0.0034, 0.6131], ["Ga", 0.6655, 0.3345, 0.6121], ["Ga", 0.8356, 0.6683, 0.6123], ["Ga", 0.8292, 0.1668, 0.6118], ["N", 0.1654, 0.6694, 0.5993], ["N", 0.3309, 0.0028, 0.5996], ["N", 0.1679, 0.1714, 0.5991], ["N", 0.3339, 0.5008, 0.5995], ["N", 0.5003, 0.8347, 0.6006], ["N", 0.4983, 0.3357, 0.6], ["N", 0.6695, 0.6701, 0.5984], ["N", 0.8357, 0.0027, 0.5988], ["N", 0.6639, 0.1675, 0.5981], ["N", 0.8327, 0.5012, 0.5984], ["N", 0.005, 0.8383, 0.6015], ["N", 0.997, 0.3358, 0.599], ["Ga", 0.1663, 0.6676, 0.5568], ["Ga", 0.3323, 0.0001, 0.5571], ["Ga", 0.1669, 0.1671, 0.5569], ["Ga", 0.3334, 0.4998, 0.5568], ["Ga", 0.5001, 0.8336, 0.5571], ["Ga", 0.4992, 0.3333, 0.557], ["Ga", 0.6671, 0.6669, 0.5563], ["Ga", 0.8343, 0.0004, 0.5565], ["Ga", 0.6662, 0.1667, 0.5561], ["Ga", 0.8334, 0.5, 0.5562], ["Ga", 0.0017, 0.8347, 0.5578], ["Ga", 0.9998, 0.3338, 0.5565], ["N", 0.0, 0.5, 0.5426], ["N", 0.1667, 0.8333, 0.5426], ["N", 0.0, 0.0, 0.5426], ["N", 0.1667, 0.3333, 0.5426], ["N", 0.3333, 0.6667, 0.5426], ["N", 0.3333, 0.1667, 0.5426], ["N", 0.5, 0.5, 0.5426], ["N", 0.6667, 0.8333, 0.5426], ["N", 0.5, 0.0, 0.5426], ["N", 0.6667, 0.3333, 0.5426], ["N", 0.8333, 0.6667, 0.5426], ["N", 0.8333, 0.1667, 0.5426], ["Ga", 0.0, 0.5, 0.4998], ["Ga", 0.1667, 0.8333, 0.4998], ["Ga", 0.0, 0.0, 0.4998], ["Ga", 0.1667, 0.3333, 0.4998], ["Ga", 0.3333, 0.6667, 0.4998], ["Ga", 0.3333, 0.1667, 0.4998], ["Ga", 0.5, 0.5, 0.4998], ["Ga", 0.6667, 0.8333, 0.4998], ["Ga", 0.5, 0.0, 0.4998], ["Ga", 0.6667, 0.3333, 0.4998], ["Ga", 0.8333, 0.6667, 0.4998], ["Ga", 0.8333, 0.1667, 0.4998], ["N", 0.1667, 0.6667, 0.4858], ["N", 0.3333, 1.0, 0.4858], ["N", 0.1667, 0.1667, 0.4858], ["N", 0.3333, 0.5, 0.4858], ["N", 0.5, 0.8333, 0.4858], ["N", 0.5, 0.3333, 0.4858], ["N", 0.6667, 0.6667, 0.4858], ["N", 0.8333, 1.0, 0.4858], ["N", 0.6667, 0.1667, 0.4858], ["N", 0.8333, 0.5, 0.4858], ["N", 0.0, 0.8333, 0.4858], ["N", 1.0, 0.3333, 0.4858], ["Ga", 0.1667, 0.6667, 0.443], ["Ga", 0.3333, 1.0, 0.443], ["Ga", 0.1667, 0.1667, 0.443], ["Ga", 0.3333, 0.5, 0.443], ["Ga", 0.5, 0.8333, 0.443], ["Ga", 0.5, 0.3333, 0.443], ["Ga", 0.6667, 0.6667, 0.443], ["Ga", 0.8333, 1.0, 0.443], ["Ga", 0.6667, 0.1667, 0.443], ["Ga", 0.8333, 0.5, 0.443], ["Ga", 0.0, 0.8333, 0.443], ["Ga", 1.0, 0.3333, 0.443], ["N", 0.0, 0.5, 0.4291], ["N", 0.1667, 0.8333, 0.4291], ["N", 0.0, 0.0, 0.4291], ["N", 0.1667, 0.3333, 0.4291], ["N", 0.3333, 0.6667, 0.4291], ["N", 0.3333, 0.1667, 0.4291], ["N", 0.5, 0.5, 0.4291], ["N", 0.6667, 0.8333, 0.4291], ["N", 0.5, 0.0, 0.4291], ["N", 0.6667, 0.3333, 0.4291], ["N", 0.8333, 0.6667, 0.4291], ["N", 0.8333, 0.1667, 0.4291], ["Ga", 0.0, 0.5, 0.3863], ["Ga", 0.1667, 0.8333, 0.3863], ["Ga", 0.0, 0.0, 0.3863], ["Ga", 0.1667, 0.3333, 0.3863], ["Ga", 0.3333, 0.6667, 0.3863], ["Ga", 0.3333, 0.1667, 0.3863], ["Ga", 0.5, 0.5, 0.3863], ["Ga", 0.6667, 0.8333, 0.3863], ["Ga", 0.5, 0.0, 0.3863], ["Ga", 0.6667, 0.3333, 0.3863], ["Ga", 0.8333, 0.6667, 0.3863], ["Ga", 0.8333, 0.1667, 0.3863], ["N", 0.1667, 0.6667, 0.3723], ["N", 0.3333, 1.0, 0.3723], ["N", 0.1667, 0.1667, 0.3723], ["N", 0.3333, 0.5, 0.3723], ["N", 0.5, 0.8333, 0.3723], ["N", 0.5, 0.3333, 0.3723], ["N", 0.6667, 0.6667, 0.3723], ["N", 0.8333, 1.0, 0.3723], ["N", 0.6667, 0.1667, 0.3723], ["N", 0.8333, 0.5, 0.3723], ["N", 0.0, 0.8333, 0.3723], ["N", 1.0, 0.3333, 0.3723], ["H", 0.3333, 1.0, 0.35], ["H", 0.1667, 0.1667, 0.35], ["H", 0.3333, 0.5, 0.35], ["H", 0.5, 0.8333, 0.35], ["H", 0.6667, 0.6667, 0.35], ["H", 0.6667, 0.1667, 0.35], ["H", 0.8333, 0.5, 0.35], ["H", 0.0, 0.8333, 0.35], ["H", 1.0, 0.3333, 0.35], ["Ga", 0.997, 0.5035, 0.0029], ["Ga", 0.1683, 0.8342, 0.0003], ["Ga", 0.9978, 0.0018, 0.9987], ["Ga", 0.163, 0.3323, 0.0033], ["Ga", 0.3285, 0.6648, 0.0013], ["Ga", 0.3301, 0.1649, 0.9998], ["Ga", 0.4926, 0.5018, 0.9981], ["Ga", 0.6627, 0.832, 0.0006], ["Ga", 0.4982, 0.0033, 0.9999], ["Ga", 0.6697, 0.3351, 0.9999], ["Ga", 0.8296, 0.6661, 0.0036], ["Ga", 0.8267, 0.1626, 0.9984], ["N", 0.1664, 0.6689, 0.0158], ["N", 0.332, 0.0017, 0.0146], ["N", 0.1636, 0.1636, 0.0145], ["N", 0.3307, 0.5001, 0.0151], ["N", 0.4962, 0.8342, 0.0131], ["N", 0.4987, 0.3354, 0.0114], ["N", 0.6588, 0.6643, 0.0147], ["N", 0.8318, 0.9996, 0.0135], ["N", 0.6658, 0.1673, 0.0143], ["N", 0.8291, 0.4994, 0.0164], ["N", 0.0008, 0.8369, 0.013], ["N", 0.9929, 0.3309, 0.0133], ["Ga", 0.1671, 0.6675, 0.0576], ["Ga", 0.3335, 0.0003, 0.0568], ["Ga", 0.1663, 0.1653, 0.057], ["Ga", 0.3341, 0.5006, 0.0572], ["Ga", 0.4996, 0.8338, 0.0564], ["Ga", 0.5002, 0.3341, 0.0557], ["Ga", 0.6647, 0.666, 0.057], ["Ga", 0.8337, 0.0003, 0.0564], ["Ga", 0.667, 0.1668, 0.0566], ["Ga", 0.8324, 0.4993, 0.0579], ["Ga", 0.0011, 0.8348, 0.0565], ["Ga", 0.9981, 0.3324, 0.0567], ["N", 0.0, 0.5, 0.0708], ["N", 0.1667, 0.8333, 0.0708], ["N", 0.0, 0.0, 0.0708], ["N", 0.1667, 0.3333, 0.0708], ["N", 0.3333, 0.6667, 0.0708], ["N", 0.3333, 0.1667, 0.0708], ["N", 0.5, 0.5, 0.0708], ["N", 0.6667, 0.8333, 0.0708], ["N", 0.5, 0.0, 0.0708], ["N", 0.6667, 0.3333, 0.0708], ["N", 0.8333, 0.6667, 0.0708], ["N", 0.8333, 0.1667, 0.0708], ["Ga", 0.0, 0.5, 0.1136], ["Ga", 0.1667, 0.8333, 0.1136], ["Ga", 0.0, 0.0, 0.1136], ["Ga", 0.1667, 0.3333, 0.1136], ["Ga", 0.3333, 0.6667, 0.1136], ["Ga", 0.3333, 0.1667, 0.1136], ["Ga", 0.5, 0.5, 0.1136], ["Ga", 0.6667, 0.8333, 0.1136], ["Ga", 0.5, 0.0, 0.1136], ["Ga", 0.6667, 0.3333, 0.1136], ["Ga", 0.8333, 0.6667, 0.1136], ["Ga", 0.8333, 0.1667, 0.1136], ["N", 0.1667, 0.6667, 0.1276], ["N", 0.3333, 1.0, 0.1276], ["N", 0.1667, 0.1667, 0.1276], ["N", 0.3333, 0.5, 0.1276], ["N", 0.5, 0.8333, 0.1276], ["N", 0.5, 0.3333, 0.1276], ["N", 0.6667, 0.6667, 0.1276], ["N", 0.8333, 1.0, 0.1276], ["N", 0.6667, 0.1667, 0.1276], ["N", 0.8333, 0.5, 0.1276], ["N", 0.0, 0.8333, 0.1276], ["N", 1.0, 0.3333, 0.1276], ["Ga", 0.1667, 0.6667, 0.1703], ["Ga", 0.3333, 1.0, 0.1703], ["Ga", 0.1667, 0.1667, 0.1703], ["Ga", 0.3333, 0.5, 0.1703], ["Ga", 0.5, 0.8333, 0.1703], ["Ga", 0.5, 0.3333, 0.1703], ["Ga", 0.6667, 0.6667, 0.1703], ["Ga", 0.8333, 1.0, 0.1703], ["Ga", 0.6667, 0.1667, 0.1703], ["Ga", 0.8333, 0.5, 0.1703], ["Ga", 0.0, 0.8333, 0.1703], ["Ga", 1.0, 0.3333, 0.1703], ["N", 0.0, 0.5, 0.1843], ["N", 0.1667, 0.8333, 0.1843], ["N", 0.0, 0.0, 0.1843], ["N", 0.1667, 0.3333, 0.1843], ["N", 0.3333, 0.6667, 0.1843], ["N", 0.3333, 0.1667, 0.1843], ["N", 0.5, 0.5, 0.1843], ["N", 0.6667, 0.8333, 0.1843], ["N", 0.5, 0.0, 0.1843], ["N", 0.6667, 0.3333, 0.1843], ["N", 0.8333, 0.6667, 0.1843], ["N", 0.8333, 0.1667, 0.1843], ["Ga", 0.0, 0.5, 0.2271], ["Ga", 0.1667, 0.8333, 0.2271], ["Ga", 0.0, 0.0, 0.2271], ["Ga", 0.1667, 0.3333, 0.2271], ["Ga", 0.3333, 0.6667, 0.2271], ["Ga", 0.3333, 0.1667, 0.2271], ["Ga", 0.5, 0.5, 0.2271], ["Ga", 0.6667, 0.8333, 0.2271], ["Ga", 0.5, 0.0, 0.2271], ["Ga", 0.6667, 0.3333, 0.2271], ["Ga", 0.8333, 0.6667, 0.2271], ["Ga", 0.8333, 0.1667, 0.2271], ["N", 0.1667, 0.6667, 0.2411], ["N", 0.3333, 1.0, 0.2411], ["N", 0.1667, 0.1667, 0.2411], ["N", 0.3333, 0.5, 0.2411], ["N", 0.5, 0.8333, 0.2411], ["N", 0.5, 0.3333, 0.2411], ["N", 0.6667, 0.6667, 0.2411], ["N", 0.8333, 1.0, 0.2411], ["N", 0.6667, 0.1667, 0.2411], ["N", 0.8333, 0.5, 0.2411], ["N", 0.0, 0.8333, 0.2411], ["N", 1.0, 0.3333, 0.2411], ["H", 0.3333, 1.0, 0.2634], ["H", 0.1667, 0.1667, 0.2634], ["H", 0.3333, 0.5, 0.2634], ["H", 0.5, 0.8333, 0.2634], ["H", 0.6667, 0.6667, 0.2634], ["H", 0.6667, 0.1667, 0.2634], ["H", 0.8333, 0.5, 0.2634], ["H", 0.0, 0.8333, 0.2634], ["H", 1.0, 0.3333, 0.2634], ["Ga", 0.7504, 0.9668, 0.8125], ["Ta", 0.2129, 0.5818, 0.7865], ["O", 0.3957, 0.0564, 0.8539], ["O", 0.6074, 0.0005, 0.8037], ["O", 0.5372, 0.549, 0.6525], ["O", 0.9963, 0.0327, 0.9565], ["O", 0.4762, 0.5313, 0.9568], ["O", 0.5229, 0.8117, 0.7563], ["O", 0.1783, 0.3237, 0.9639], ["O", 0.9341, 0.0284, 0.7946], ["O", 0.3034, 0.1415, 0.9591], ["Ga", 0.2006, 0.3409, 0.8747], ["O", 0.5483, 0.3618, 0.8631], ["Ta", 0.7823, 0.8322, 0.8785], ["O", 0.7253, 0.5445, 0.6996], ["O", 0.6729, 0.8233, 0.9605], ["Ta", 0.044, 0.0674, 0.8311], ["O", 0.8089, 0.1549, 0.6521], ["O", 0.359, 0.7828, 0.7048], ["O", 0.6842, 0.1878, 0.8545], ["O", 0.2879, 0.7899, 0.9099], ["O", 0.2448, 0.9932, 0.9054], ["Ga", 0.8298, 0.1762, 0.7217], ["O", 0.2739, 0.516, 0.7556], ["O", 0.9985, 0.5523, 0.9649], ["Ga", 0.8939, 0.3775, 0.7668], ["O", 0.5153, 0.332, 0.7344], ["Ga", 0.664, 0.6574, 0.9428], ["Ta", 0.6755, 0.5144, 0.7415], ["O", 0.8043, 0.6707, 0.8655], ["Ta", 0.021, 0.8464, 0.7152], ["Ta", 0.6822, 0.6757, 0.6756], ["Ga", 0.8144, 0.9776, 0.94], ["O", 0.9654, 0.9478, 0.864], ["O", 0.2143, 0.8371, 0.6565], ["Ga", 0.9805, 0.4443, 0.8949], ["O", 0.8186, 0.2796, 0.9071], ["O", 0.1832, 0.9898, 0.6993], ["Ga", 0.8148, 0.157, 0.8759], ["Ta", 0.1623, 0.6681, 0.9376], ["O", 0.8278, 0.6446, 0.6525], ["O", 0.7178, 0.3444, 0.9604], ["O", 0.787, 0.0061, 0.8991], ["O", 0.1529, 0.5004, 0.9175], ["O", 0.9807, 0.5963, 0.914], ["O", 0.441, 0.6477, 0.8117], ["Ga", 0.9432, 0.6587, 0.8445], ["O", 0.7666, 0.4294, 0.7565], ["O", 0.2336, 0.2858, 0.7095], ["O", 0.3999, 0.9979, 0.7534], ["O", 0.2976, 0.7715, 0.7955], ["Ta", 0.4599, 0.6878, 0.8523], ["O", 0.0916, 0.9516, 0.8119], ["Ga", 0.3465, 0.0339, 0.6762], ["O", 0.8396, 0.7113, 0.7487], ["Ta", 0.9258, 0.8352, 0.7835], ["Ta", 0.2808, 0.8955, 0.875], ["O", 0.0466, 0.6972, 0.7036], ["O", 0.1147, 0.7906, 0.8569], ["O", 0.8193, 0.3164, 0.6949], ["Ta", 0.5399, 0.1822, 0.7472], ["O", 0.7107, 0.8411, 0.6527], ["O", 0.9419, 0.4968, 0.8562], ["O", 0.5645, 0.5426, 0.7676], ["Ga", 0.1703, 0.1749, 0.9422], ["O", 0.2071, 0.8384, 0.9604], ["O", 0.4958, 0.033, 0.6524], ["O", 0.2958, 0.6426, 0.6521], ["O", 0.9885, 0.5004, 0.6542], ["O", 0.6788, 0.517, 0.9202], ["O", 0.1364, 0.3245, 0.6527], ["O", 0.8431, 0.3047, 0.8047], ["O", 0.7899, 0.121, 0.958], ["O", 0.5086, 0.1264, 0.7021], ["O", 0.2894, 0.6292, 0.9613], ["O", 0.1256, 0.4874, 0.6991], ["Ga", 0.1702, 0.194, 0.675], ["O", 0.5827, 0.6919, 0.7071], ["Ga", 0.288, 0.4722, 0.9396], ["O", 0.0441, 0.5537, 0.7741], ["O", 0.5052, 0.042, 0.9608], ["Ga", 0.4528, 0.9072, 0.7785], ["Ga", 0.9758, 0.3768, 0.8334], ["O", 0.1472, 0.454, 0.8176], ["Ga", 0.3587, 0.0275, 0.9375], ["O", 0.5806, 0.6581, 0.8828], ["Ga", 0.8438, 0.0085, 0.6743], ["Ga", 0.6548, 0.184, 0.8142], ["Ga", 0.8306, 0.5221, 0.9423], ["Ga", 0.164, 0.3824, 0.7273], ["O", 0.016, 0.3191, 0.8711], ["O", 0.8044, 0.6488, 0.9645], ["O", 0.7063, 0.1697, 0.7494], ["Ga", 0.6522, 0.1725, 0.673], ["O", 0.0674, 0.9227, 0.7538], ["O", 0.9823, 0.2993, 0.7463], ["O", 0.9607, 0.1728, 0.6965], ["O", 0.877, 0.1089, 0.8395], ["O", 0.1958, 0.2285, 0.8451], ["O", 0.5289, 0.1389, 0.9118], ["Ta", 0.2037, 0.6766, 0.6821], ["Ga", 0.6776, 0.1856, 0.938], ["Ga", 0.6392, 0.5192, 0.882], ["O", 0.8706, 0.8514, 0.696], ["O", 0.3088, 0.1619, 0.655], ["Ga", 0.9902, 0.3359, 0.673], ["O", 0.0104, 0.041, 0.6543], ["O", 0.6758, 0.3348, 0.6522], ["Ga", 0.554, 0.6895, 0.7785], ["O", 0.6958, 0.9964, 0.7025], ["O", 0.9063, 0.6891, 0.8072], ["O", 0.3207, 0.5218, 0.8673], ["O", 0.6676, 0.8481, 0.8473], ["O", 0.8019, 0.8069, 0.9184], ["Ga", 0.8214, 0.4845, 0.6723], ["O", 0.2432, 0.3078, 0.912], ["Ga", 0.5408, 0.8313, 0.7157], ["O", 0.3954, 0.8069, 0.8602], ["O", 0.5507, 0.2158, 0.7888], ["O", 0.7321, 0.807, 0.7923], ["Ga", 0.5391, 0.2019, 0.874]]}, "structure_after_r2scan": {"lattice_angstrom": [[9.567, 5.524, 0.0], [-9.567, 5.524, 0.0], [0.0, 0.0, 45.743]], "sites_fractional": [["Ga", 0.0009, 0.5007, 0.6125], ["Ga", 0.1746, 0.8333, 0.6163], ["Ga", 0.0061, 0.0051, 0.614], ["Ga", 0.1659, 0.3337, 0.6127], ["Ga", 0.3329, 0.6637, 0.6129], ["Ga", 0.3332, 0.1674, 0.6141], ["Ga", 0.5044, 0.5031, 0.6133], ["Ga", 0.6728, 0.8341, 0.6124], ["Ga", 0.4999, 0.002, 0.6128], ["Ga", 0.668, 0.3329, 0.6121], ["Ga", 0.8377, 0.6661, 0.6122], ["Ga", 0.83, 0.1631, 0.6118], ["N", 0.1673, 0.6669, 0.5992], ["N", 0.3324, 0.0005, 0.5995], ["N", 0.1702, 0.1697, 0.5988], ["N", 0.336, 0.4991, 0.5994], ["N", 0.5027, 0.8334, 0.6007], ["N", 0.5006, 0.3341, 0.6001], ["N", 0.6714, 0.6681, 0.5984], ["N", 0.8373, 0.0001, 0.5987], ["N", 0.666, 0.1662, 0.598], ["N", 0.8352, 0.4994, 0.5984], ["N", 0.0072, 0.836, 0.6013], ["N", 0.9982, 0.333, 0.5992], ["Ga", 0.1665, 0.6674, 0.5568], ["Ga", 0.3325, 0.9999, 0.5571], ["Ga", 0.1673, 0.167, 0.5567], ["Ga", 0.3337, 0.4997, 0.5568], ["Ga", 0.5005, 0.8335, 0.5571], ["Ga", 0.4995, 0.3332, 0.5571], ["Ga", 0.6673, 0.6668, 0.5563], ["Ga", 0.8343, 0.0, 0.5564], ["Ga", 0.6665, 0.1666, 0.5561], ["Ga", 0.8337, 0.4998, 0.5562], ["Ga", 0.002, 0.8343, 0.5577], ["Ga", 0.9998, 0.3334, 0.5566], ["N", 0.0, 0.5, 0.5426], ["N", 0.1667, 0.8333, 0.5426], ["N", 0.0, 0.0, 0.5426], ["N", 0.1667, 0.3333, 0.5426], ["N", 0.3333, 0.6667, 0.5426], ["N", 0.3333, 0.1667, 0.5426], ["N", 0.5, 0.5, 0.5426], ["N", 0.6667, 0.8333, 0.5426], ["N", 0.5, 0.0, 0.5426], ["N", 0.6667, 0.3333, 0.5426], ["N", 0.8333, 0.6667, 0.5426], ["N", 0.8333, 0.1667, 0.5426], ["Ga", 0.0, 0.5, 0.4998], ["Ga", 0.1667, 0.8333, 0.4998], ["Ga", 0.0, 0.0, 0.4998], ["Ga", 0.1667, 0.3333, 0.4998], ["Ga", 0.3333, 0.6667, 0.4998], ["Ga", 0.3333, 0.1667, 0.4998], ["Ga", 0.5, 0.5, 0.4998], ["Ga", 0.6667, 0.8333, 0.4998], ["Ga", 0.5, 0.0, 0.4998], ["Ga", 0.6667, 0.3333, 0.4998], ["Ga", 0.8333, 0.6667, 0.4998], ["Ga", 0.8333, 0.1667, 0.4998], ["N", 0.1667, 0.6667, 0.4858], ["N", 0.3333, 1.0, 0.4858], ["N", 0.1667, 0.1667, 0.4858], ["N", 0.3333, 0.5, 0.4858], ["N", 0.5, 0.8333, 0.4858], ["N", 0.5, 0.3333, 0.4858], ["N", 0.6667, 0.6667, 0.4858], ["N", 0.8333, 1.0, 0.4858], ["N", 0.6667, 0.1667, 0.4858], ["N", 0.8333, 0.5, 0.4858], ["N", 0.0, 0.8333, 0.4858], ["N", 1.0, 0.3333, 0.4858], ["Ga", 0.1667, 0.6667, 0.443], ["Ga", 0.3333, 1.0, 0.443], ["Ga", 0.1667, 0.1667, 0.443], ["Ga", 0.3333, 0.5, 0.443], ["Ga", 0.5, 0.8333, 0.443], ["Ga", 0.5, 0.3333, 0.443], ["Ga", 0.6667, 0.6667, 0.443], ["Ga", 0.8333, 1.0, 0.443], ["Ga", 0.6667, 0.1667, 0.443], ["Ga", 0.8333, 0.5, 0.443], ["Ga", 0.0, 0.8333, 0.443], ["Ga", 1.0, 0.3333, 0.443], ["N", 0.0, 0.5, 0.4291], ["N", 0.1667, 0.8333, 0.4291], ["N", 0.0, 0.0, 0.4291], ["N", 0.1667, 0.3333, 0.4291], ["N", 0.3333, 0.6667, 0.4291], ["N", 0.3333, 0.1667, 0.4291], ["N", 0.5, 0.5, 0.4291], ["N", 0.6667, 0.8333, 0.4291], ["N", 0.5, 0.0, 0.4291], ["N", 0.6667, 0.3333, 0.4291], ["N", 0.8333, 0.6667, 0.4291], ["N", 0.8333, 0.1667, 0.4291], ["Ga", 0.0, 0.5, 0.3863], ["Ga", 0.1667, 0.8333, 0.3863], ["Ga", 0.0, 0.0, 0.3863], ["Ga", 0.1667, 0.3333, 0.3863], ["Ga", 0.3333, 0.6667, 0.3863], ["Ga", 0.3333, 0.1667, 0.3863], ["Ga", 0.5, 0.5, 0.3863], ["Ga", 0.6667, 0.8333, 0.3863], ["Ga", 0.5, 0.0, 0.3863], ["Ga", 0.6667, 0.3333, 0.3863], ["Ga", 0.8333, 0.6667, 0.3863], ["Ga", 0.8333, 0.1667, 0.3863], ["N", 0.1667, 0.6667, 0.3723], ["N", 0.3333, 1.0, 0.3723], ["N", 0.1667, 0.1667, 0.3723], ["N", 0.3333, 0.5, 0.3723], ["N", 0.5, 0.8333, 0.3723], ["N", 0.5, 0.3333, 0.3723], ["N", 0.6667, 0.6667, 0.3723], ["N", 0.8333, 1.0, 0.3723], ["N", 0.6667, 0.1667, 0.3723], ["N", 0.8333, 0.5, 0.3723], ["N", 0.0, 0.8333, 0.3723], ["N", 1.0, 0.3333, 0.3723], ["H", 0.3333, 1.0, 0.35], ["H", 0.1667, 0.1667, 0.35], ["H", 0.3333, 0.5, 0.35], ["H", 0.5, 0.8333, 0.35], ["H", 0.6667, 0.6667, 0.35], ["H", 0.6667, 0.1667, 0.35], ["H", 0.8333, 0.5, 0.35], ["H", 0.0, 0.8333, 0.35], ["H", 1.0, 0.3333, 0.35], ["Ga", 0.998, 0.503, 0.0027], ["Ga", 0.1692, 0.8335, 0.0001], ["Ga", 0.9989, 0.0016, 0.9986], ["Ga", 0.1641, 0.3318, 0.0031], ["Ga", 0.3292, 0.6641, 0.0011], ["Ga", 0.3313, 0.1642, 0.9997], ["Ga", 0.4939, 0.5015, 0.9979], ["Ga", 0.6637, 0.8312, 0.0003], ["Ga", 0.499, 0.0028, 0.9998], ["Ga", 0.671, 0.3342, 0.9996], ["Ga", 0.8303, 0.6652, 0.0035], ["Ga", 0.8273, 0.1614, 0.9981], ["N", 0.1673, 0.6685, 0.0157], ["N", 0.3329, 0.0011, 0.0145], ["N", 0.1648, 0.1632, 0.0144], ["N", 0.3319, 0.4997, 0.015], ["N", 0.4973, 0.8337, 0.013], ["N", 0.4999, 0.335, 0.0113], ["N", 0.6598, 0.6639, 0.0146], ["N", 0.8327, 0.9988, 0.0135], ["N", 0.6669, 0.1667, 0.0142], ["N", 0.8302, 0.4988, 0.0162], ["N", 0.0016, 0.8363, 0.0129], ["N", 0.9939, 0.3302, 0.0132], ["Ga", 0.1672, 0.6675, 0.0575], ["Ga", 0.3336, 0.0003, 0.0568], ["Ga", 0.1664, 0.1652, 0.0569], ["Ga", 0.3342, 0.5006, 0.0572], ["Ga", 0.4997, 0.8338, 0.0563], ["Ga", 0.5004, 0.3342, 0.0556], ["Ga", 0.6647, 0.6659, 0.0569], ["Ga", 0.8337, 0.0002, 0.0563], ["Ga", 0.6671, 0.1668, 0.0565], ["Ga", 0.8324, 0.4992, 0.0578], ["Ga", 0.0012, 0.8348, 0.0564], ["Ga", 0.9981, 0.3322, 0.0566], ["N", 0.0, 0.5, 0.0708], ["N", 0.1667, 0.8333, 0.0708], ["N", 0.0, 0.0, 0.0708], ["N", 0.1667, 0.3333, 0.0708], ["N", 0.3333, 0.6667, 0.0708], ["N", 0.3333, 0.1667, 0.0708], ["N", 0.5, 0.5, 0.0708], ["N", 0.6667, 0.8333, 0.0708], ["N", 0.5, 0.0, 0.0708], ["N", 0.6667, 0.3333, 0.0708], ["N", 0.8333, 0.6667, 0.0708], ["N", 0.8333, 0.1667, 0.0708], ["Ga", 0.0, 0.5, 0.1136], ["Ga", 0.1667, 0.8333, 0.1136], ["Ga", 0.0, 0.0, 0.1136], ["Ga", 0.1667, 0.3333, 0.1136], ["Ga", 0.3333, 0.6667, 0.1136], ["Ga", 0.3333, 0.1667, 0.1136], ["Ga", 0.5, 0.5, 0.1136], ["Ga", 0.6667, 0.8333, 0.1136], ["Ga", 0.5, 0.0, 0.1136], ["Ga", 0.6667, 0.3333, 0.1136], ["Ga", 0.8333, 0.6667, 0.1136], ["Ga", 0.8333, 0.1667, 0.1136], ["N", 0.1667, 0.6667, 0.1276], ["N", 0.3333, 1.0, 0.1276], ["N", 0.1667, 0.1667, 0.1276], ["N", 0.3333, 0.5, 0.1276], ["N", 0.5, 0.8333, 0.1276], ["N", 0.5, 0.3333, 0.1276], ["N", 0.6667, 0.6667, 0.1276], ["N", 0.8333, 1.0, 0.1276], ["N", 0.6667, 0.1667, 0.1276], ["N", 0.8333, 0.5, 0.1276], ["N", 0.0, 0.8333, 0.1276], ["N", 1.0, 0.3333, 0.1276], ["Ga", 0.1667, 0.6667, 0.1703], ["Ga", 0.3333, 1.0, 0.1703], ["Ga", 0.1667, 0.1667, 0.1703], ["Ga", 0.3333, 0.5, 0.1703], ["Ga", 0.5, 0.8333, 0.1703], ["Ga", 0.5, 0.3333, 0.1703], ["Ga", 0.6667, 0.6667, 0.1703], ["Ga", 0.8333, 1.0, 0.1703], ["Ga", 0.6667, 0.1667, 0.1703], ["Ga", 0.8333, 0.5, 0.1703], ["Ga", 0.0, 0.8333, 0.1703], ["Ga", 1.0, 0.3333, 0.1703], ["N", 0.0, 0.5, 0.1843], ["N", 0.1667, 0.8333, 0.1843], ["N", 0.0, 0.0, 0.1843], ["N", 0.1667, 0.3333, 0.1843], ["N", 0.3333, 0.6667, 0.1843], ["N", 0.3333, 0.1667, 0.1843], ["N", 0.5, 0.5, 0.1843], ["N", 0.6667, 0.8333, 0.1843], ["N", 0.5, 0.0, 0.1843], ["N", 0.6667, 0.3333, 0.1843], ["N", 0.8333, 0.6667, 0.1843], ["N", 0.8333, 0.1667, 0.1843], ["Ga", 0.0, 0.5, 0.2271], ["Ga", 0.1667, 0.8333, 0.2271], ["Ga", 0.0, 0.0, 0.2271], ["Ga", 0.1667, 0.3333, 0.2271], ["Ga", 0.3333, 0.6667, 0.2271], ["Ga", 0.3333, 0.1667, 0.2271], ["Ga", 0.5, 0.5, 0.2271], ["Ga", 0.6667, 0.8333, 0.2271], ["Ga", 0.5, 0.0, 0.2271], ["Ga", 0.6667, 0.3333, 0.2271], ["Ga", 0.8333, 0.6667, 0.2271], ["Ga", 0.8333, 0.1667, 0.2271], ["N", 0.1667, 0.6667, 0.2411], ["N", 0.3333, 1.0, 0.2411], ["N", 0.1667, 0.1667, 0.2411], ["N", 0.3333, 0.5, 0.2411], ["N", 0.5, 0.8333, 0.2411], ["N", 0.5, 0.3333, 0.2411], ["N", 0.6667, 0.6667, 0.2411], ["N", 0.8333, 1.0, 0.2411], ["N", 0.6667, 0.1667, 0.2411], ["N", 0.8333, 0.5, 0.2411], ["N", 0.0, 0.8333, 0.2411], ["N", 1.0, 0.3333, 0.2411], ["H", 0.3333, 1.0, 0.2634], ["H", 0.1667, 0.1667, 0.2634], ["H", 0.3333, 0.5, 0.2634], ["H", 0.5, 0.8333, 0.2634], ["H", 0.6667, 0.6667, 0.2634], ["H", 0.6667, 0.1667, 0.2634], ["H", 0.8333, 0.5, 0.2634], ["H", 0.0, 0.8333, 0.2634], ["H", 1.0, 0.3333, 0.2634], ["Ga", 0.7615, 0.963, 0.8122], ["Ta", 0.2258, 0.576, 0.7868], ["O", 0.4044, 0.054, 0.8535], ["O", 0.6188, 0.997, 0.8034], ["O", 0.542, 0.5439, 0.6526], ["O", 0.9988, 0.0316, 0.9564], ["O", 0.4788, 0.5298, 0.9565], ["O", 0.5308, 0.803, 0.7569], ["O", 0.182, 0.3227, 0.9638], ["O", 0.9446, 0.0257, 0.7945], ["O", 0.3051, 0.1394, 0.9589], ["Ga", 0.2066, 0.3398, 0.8745], ["O", 0.5615, 0.3604, 0.862], ["Ta", 0.7935, 0.8311, 0.8783], ["O", 0.7349, 0.5398, 0.6997], ["O", 0.6761, 0.8208, 0.9602], ["Ta", 0.0539, 0.0663, 0.8317], ["O", 0.803, 0.1388, 0.6518], ["O", 0.3718, 0.7787, 0.7045], ["O", 0.6936, 0.1838, 0.8542], ["O", 0.2953, 0.7879, 0.9102], ["O", 0.2498, 0.9897, 0.905], ["Ga", 0.84, 0.1693, 0.7213], ["O", 0.2869, 0.5097, 0.7559], ["O", 0.0004, 0.5496, 0.9646], ["Ga", 0.9043, 0.3689, 0.7663], ["O", 0.5289, 0.3285, 0.7345], ["Ga", 0.6667, 0.6537, 0.9422], ["Ta", 0.6881, 0.5115, 0.7418], ["O", 0.8144, 0.6691, 0.8651], ["Ta", 0.0279, 0.8414, 0.7151], ["Ta", 0.6883, 0.6691, 0.6756], ["Ga", 0.8174, 0.9746, 0.9397], ["O", 0.9776, 0.9447, 0.8646], ["O", 0.2193, 0.8306, 0.6562], ["Ga", 0.9854, 0.4423, 0.8948], ["O", 0.8239, 0.2773, 0.907], ["O", 0.1893, 0.9849, 0.6988], ["Ga", 0.8243, 0.1555, 0.8757], ["Ta", 0.1656, 0.6683, 0.9374], ["O", 0.8316, 0.639, 0.6522], ["O", 0.7205, 0.3417, 0.9602], ["O", 0.7954, 0.0042, 0.8989], ["O", 0.156, 0.4988, 0.9175], ["O", 0.9847, 0.595, 0.9136], ["O", 0.451, 0.643, 0.8122], ["Ga", 0.954, 0.6587, 0.8441], ["O", 0.7834, 0.43, 0.7561], ["O", 0.2427, 0.2822, 0.7088], ["O", 0.4122, 0.9919, 0.7531], ["O", 0.3054, 0.7658, 0.7956], ["Ta", 0.4699, 0.6855, 0.8528], ["O", 0.1036, 0.9534, 0.8119], ["Ga", 0.3543, 0.0343, 0.6762], ["O", 0.8516, 0.7102, 0.7482], ["Ta", 0.9389, 0.8359, 0.7832], ["Ta", 0.2914, 0.8937, 0.8749], ["O", 0.0561, 0.6937, 0.7036], ["O", 0.1275, 0.7877, 0.8563], ["O", 0.8295, 0.3108, 0.6945], ["Ta", 0.5511, 0.1775, 0.7471], ["O", 0.7145, 0.8333, 0.6527], ["O", 0.9503, 0.4958, 0.8559], ["O", 0.5784, 0.5365, 0.769], ["Ga", 0.1726, 0.174, 0.9422], ["O", 0.2079, 0.8365, 0.9604], ["O", 0.4988, 0.0333, 0.652], ["O", 0.3012, 0.6378, 0.6519], ["O", 0.9953, 0.4973, 0.6543], ["O", 0.6832, 0.513, 0.9198], ["O", 0.1406, 0.3209, 0.6523], ["O", 0.8545, 0.2991, 0.8044], ["O", 0.7919, 0.118, 0.9578], ["O", 0.519, 0.1231, 0.7022], ["O", 0.2911, 0.6272, 0.9612], ["O", 0.1368, 0.486, 0.6995], ["Ga", 0.1731, 0.1889, 0.6747], ["O", 0.5918, 0.6818, 0.7083], ["Ga", 0.2905, 0.471, 0.9394], ["O", 0.0568, 0.5444, 0.7738], ["O", 0.5074, 0.041, 0.9606], ["Ga", 0.4621, 0.9006, 0.7788], ["Ga", 0.9863, 0.3778, 0.8331], ["O", 0.158, 0.4487, 0.818], ["Ga", 0.3635, 0.0283, 0.9371], ["O", 0.5893, 0.6547, 0.8828], ["Ga", 0.8483, 0.0026, 0.6737], ["Ga", 0.6658, 0.1801, 0.8139], ["Ga", 0.8341, 0.5194, 0.9421], ["Ga", 0.177, 0.3794, 0.7274], ["O", 0.0224, 0.3177, 0.8709], ["O", 0.8044, 0.6437, 0.9645], ["O", 0.721, 0.1702, 0.7492], ["Ga", 0.6594, 0.1688, 0.6724], ["O", 0.078, 0.9227, 0.7534], ["O", 0.994, 0.292, 0.7457], ["O", 0.9693, 0.1686, 0.6952], ["O", 0.8862, 0.1022, 0.8399], ["O", 0.2061, 0.2266, 0.8457], ["O", 0.5343, 0.1357, 0.9112], ["Ta", 0.2142, 0.6754, 0.6822], ["Ga", 0.6817, 0.1837, 0.9378], ["Ga", 0.6492, 0.5174, 0.8814], ["O", 0.8787, 0.8459, 0.6953], ["O", 0.3124, 0.1584, 0.6547], ["Ga", 0.0021, 0.3377, 0.6738], ["O", 0.0143, 0.0365, 0.6536], ["O", 0.6849, 0.3319, 0.6521], ["Ga", 0.5647, 0.6824, 0.7791], ["O", 0.7064, 0.9874, 0.7037], ["O", 0.9203, 0.6887, 0.8067], ["O", 0.3276, 0.521, 0.8677], ["O", 0.6778, 0.8439, 0.8472], ["O", 0.8065, 0.8027, 0.9184], ["Ga", 0.8293, 0.4808, 0.6725], ["O", 0.245, 0.305, 0.912], ["Ga", 0.5509, 0.8225, 0.7164], ["O", 0.4087, 0.8075, 0.8608], ["O", 0.5629, 0.2137, 0.7886], ["O", 0.7435, 0.8033, 0.7921], ["Ga", 0.5491, 0.1996, 0.8733]]}, "definitions": "The barrier for holes is the channel's valence edge less the insulator's, and that for electrons is the insulator's conduction edge less the channel's. By our own rule, the glass's valence edge passes over one filled level for every 20 anions, which in oxides usually puts it 0.2 to 0.7 eV under the highest, and with nitrogen can put it further. Its conduction edge passes over up to as many empty levels that are spread over fewer than ten atoms.", "notes_on_the_results": {"known_limit": "Against 12 measured cases on GaN and SiC, ten of this method's conduction edges were within about 0.8 eV, as often high as low. MgO's was about 3 eV too low, and that of an oxide of Al and Ti 1.5 eV too high. So a change in the barrier for electrons between insulators was no better than predicting none. "}, "run_times": ["r²SCAN and HSE06 on the channel's crystal (4 atoms): 11 s on 16 vCPUs (Intel Xeon).", "melt, quench and vibrations of the glass with PET-MAD, 6 runs (112 atoms): 1,640 to 2,777 s each on 4 vCPUs (AMD EPYC).", "r²SCAN relaxation of the glass in the DFT code, 6 runs (112 atoms): 153 to 510 s each on 16 vCPUs (AMD EPYC, Intel Xeon).", "levels of the glass in the DFT code, once with HSE06 and twice with dielectric-dependent PBE0, 6 runs (112 atoms): 334 to 880 s each on 16 vCPUs (AMD EPYC, Intel Xeon).", "melt and quench of the insulator on the channel with PET-MAD, 10 runs (289 atoms): 1,078 to 2,201 s each on 16 vCPUs (AMD EPYC).", "r²SCAN relaxation of the stack in the DFT code, 10 runs (379 atoms): 323 to 962 s each on 16 vCPUs (AMD EPYC, Intel Xeon)."]}